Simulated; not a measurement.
{"formula": "Bi3CuS5", "space_group": "C2/m", "property": "Seebeck coefficient against doping and temperature", "of": {"carriers": "electrons"}, "method": {"name": "Boltzmann equation at a constant relaxation time, on HSE06's bands with spin–orbit coupling, as our own script fitted them to its levels and r²SCAN's", "program": "The DFT code and BoltzTraP2 26.3.1", "known_error": "In our tests on five undoped semimetals at 300 K, it had the wrong sign in two, and missed the measured coefficients by 8 to 79 μV/K, while it gave another, Fe₂VAl, a false gap of about 1 eV. In later tests with the DFT code on ScAs and WSi₂, whose bands overlap by over 1 eV, it had the right signs, and missed their small coefficients by up to 7 μV/K. In our tests on 16 doped crystals with gaps under 1 eV in r²SCAN, it missed 66 measured coefficients by 20 μV/K in the median, and nine in ten by under 70. Our checks add no k-points between the lines that a note describes, so a value can occasionally be off by several times what they show, above all where many bands cross near an edge, as in a supercell."}, "notes": ["The undoped values hang on the gap, and the coefficient above all on the assumption that electrons and holes have the same relaxation time. At 300 K they hold only for a perfect crystal, since a real one's defects can outnumber so few carriers.", "Each mass is that of one parabolic band with as many electrons and the same conductivity or Seebeck coefficient. Those are of the electrons alone, and count the undoped crystal's own among them.", "The values without an axis are for grains of all orientations side by side. In so low a symmetry the axes are the conductivity's principal ones, which are found anew at each doping and temperature.", "While one sign of carrier conducts, the coefficient depends on how the relaxation time changes with energy, and not on its length. The second set of values has scattering in proportion to the density of states, which in doped crystals missed measurements by more, nearly always falling short, and sometimes had the wrong sign.", "The highest power factor is sought among the dopings of 10¹⁷ to 10²¹ per cm³ that give the coefficient the carriers' own sign, and leave the Fermi level within 0.5 eV of the gap.", "Doping only moves the Fermi level in the static crystal's bands, which is crude at 10²¹ per cm³. Phonon drag and polarons are left out, and whether the crystal can be so doped or so heated isn't calculated.", "The remaining notes are on the crystal's structure and ground state.", "The ground state's two gaps alone don't show whether spin–orbit coupling has inverted the bands.", "r²SCAN puts Cu's and Ag's filled d levels too high, so such a compound's gap is typically 0.6 to 1.1 eV too narrow, and can close.", "With spin–orbit coupling a gap in r²SCAN is usually too narrow, unless the bands are inverted, so it needn't be nearer the real one than the gap without."], "caution": "Some of these results are doubtful; see the notes after them.", "values": {"net_doping_per_cm3": [1e+18, 1e+19, 1e+20, 1e+21], "seebeck_coefficient_microvolt_per_K": {"300 K": [-456, -258, -73, -17], "600 K": [-182, -302, -124, -34], "900 K": [-58, -170, -162, -52]}, "seebeck_coefficient_with_scattering_by_density_of_states_microvolt_per_K": {"300 K": [-449, -253, -71, -1], "600 K": [-193, -292, -104, 3], "900 K": [-125, -195, -128, 5]}, "seebeck_coefficient_by_axis_microvolt_per_K": {"best conducting": {"300 K": [-457, -260, -74, -15], "600 K": [-242, -306, -122, -30], "900 K": [-118, -205, -157, -45]}, "second": {"300 K": [-454, -258, -76, -16], "600 K": [-38, -297, -135, -36], "900 K": [80, -75, -176, -56]}, "third": {"300 K": [-440, -238, -44, -31], "600 K": [-82, -272, -116, -63], "900 K": [-34, -147, -174, -94]}}, "conductivity_over_relaxation_time_1e18_per_ohm_m_s": {"300 K": [0.064, 0.63, 5.6, 28], "600 K": [0.16, 0.58, 5.2, 27], "900 K": [0.76, 0.94, 4.7, 26]}, "conductivity_over_relaxation_time_by_axis_1e18_per_ohm_m_s": {"best conducting": {"300 K": [0.14, 1.4, 13, 52], "600 K": [0.33, 1.3, 12, 51], "900 K": [1.5, 2.0, 10, 50]}, "second": {"300 K": [0.037, 0.37, 3.3, 25], "600 K": [0.12, 0.35, 3.2, 24], "900 K": [0.65, 0.69, 3.1, 23]}, "third": {"300 K": [0.011, 0.11, 0.66, 6.0], "600 K": [0.027, 0.085, 0.62, 5.9], "900 K": [0.11, 0.13, 0.6, 5.8]}}, "undoped_seebeck_coefficient_microvolt_per_K": {"300 K": -107, "600 K": -56, "900 K": -41}, "undoped_seebeck_coefficient_with_scattering_by_density_of_states_microvolt_per_K": {"300 K": -19, "600 K": -79, "900 K": -113}, "undoped_seebeck_coefficient_by_axis_microvolt_per_K": {"best conducting": {"300 K": -252, "600 K": -132, "900 K": -104}, "second": {"300 K": 151, "600 K": 107, "900 K": 98}, "third": {"300 K": 160, "600 K": 43, "900 K": -19}}, "undoped_conductivity_over_relaxation_time_1e18_per_ohm_m_s": {"300 K": 0.0017, "600 K": 0.14, "900 K": 0.75}, "undoped_conductivity_over_relaxation_time_by_axis_1e18_per_ohm_m_s": {"best conducting": {"300 K": 0.0033, "600 K": 0.28, "900 K": 1.5}, "second": {"300 K": 0.0014, "600 K": 0.12, "900 K": 0.65}, "third": {"300 K": 0.00044, "600 K": 0.027, "900 K": 0.11}}, "undoped_carriers_of_each_sign_per_cm3": {"300 K": 1.5e+16, "600 K": 1.4e+18, "900 K": 8.8e+18}, "fermi_level_above_the_conduction_band_bottom_eV": {"300 K": [-0.08, -0.02, 0.09, 0.48], "600 K": [-0.17, -0.08, 0.07, 0.47], "900 K": [-0.17, -0.13, 0.05, 0.46]}, "conductivity_mass_in_electron_masses": {"300 K": [0.44, 0.44, 0.5, 1.0], "600 K": [0.49, 0.5, 0.55, 1.0], "900 K": [0.56, 0.56, 0.6, 1.1]}, "seebeck_mass_in_electron_masses": {"300 K": [0.75, 0.73, 0.54, 0.55], "600 K": [0.59, 0.59, 0.51, 0.57], "900 K": [0.54, 0.54, 0.51, 0.58]}, "highest_power_factor_over_relaxation_time_1e10_W_per_m_K2_s": {"300 K": 5.1, "600 K": 8.8, "900 K": 12}, "doping_at_that_power_factor_per_cm3": {"300 K": 3e+19, "600 K": 5e+19, "900 K": 1e+20}, "seebeck_coefficient_at_that_power_factor_microvolt_per_K": {"300 K": -174, "600 K": -174, "900 K": -156}, "gap_of_these_bands_eV": 0.38}, "structure": {"cell": {"a": 13.255, "b": 4.031, "c": 16.4, "beta": 94.68}, "sites": [["Bi", "4i", 0.0362, 0, 0.2781], ["Bi", "4i", 0.2264, 0, 0.6051], ["Bi", "4i", 0.2857, 0, 0.1041], ["Cu", "2a", 0, 0, 0], ["Cu", "2d", 0, 0.5, 0.5], ["S", "4i", 0.0623, 0, 0.8754], ["S", "4i", 0.1475, 0, 0.4395], ["S", "4i", 0.3327, 0, 0.7567], ["S", "4i", 0.3505, 0, 0.9608], ["S", "4i", 0.4281, 0, 0.3719]], "relaxed_in": "r²SCAN", "starting_structure": "a guess, made by putting other elements into another crystal's structure, and relaxing or resizing it with learned potentials"}, "ground_state": {"method": "r²SCAN", "program": "dft", "energy_above_hull_meV_per_atom": 40, "magnetic_order": "none"}, "notes_on_the_results": {"notes": ["The bands are r²SCAN's, corrected by a fit to HSE06's own levels at 48 k-points. Near the edges the fit misses a point that is left out of it by about 17 meV, on average.", "The bands have a gap of 0.38 eV, against a gap of 0.09 eV in r²SCAN with spin–orbit coupling. HSE06 was made self-consistent on a thin k-mesh, which can widen a narrow gap by about 0.05 eV.", "The sums count the calculated bands' states within 1.2 eV of the band edges, with BoltzTraP2's limit on the Fermi function's argument (fd._FD_XMAX) set to 60. For the second set, our script finds the mean squared velocity at each energy in bins of 0.005 meV, on up to eight randomly shifted k-meshes.", "BoltzTraP2 interpolated the bands from 1,019 k-points that symmetry leaves distinct, and misses further points near the edges by about 1 meV. The crystal's lattice planes lie up to 16.3 Å apart, so each k-point near a band edge was put on a line of 16 across the zone, at right angles to those planes. As a check, the sums were repeated with lines of half as many, and with a Fourier series that is smoother from one line to the next, each time with other random shifts. That changes the given tables of Seebeck coefficients and conductivities by 3% or less, with a coefficient's size taken as at least 86 μV/K and at most 500.", "The undoped crystal's own electrons and holes change the coefficient by 10 μV/K or more up to 10¹⁹ per cm³ at 600 K and up to 10¹⁹ at 900 K, and the second set's often at heavier doping and lower temperature too. Those values hang on the gap, and on giving electrons and holes the same relaxation time."]}, "run_times": {"this_property": ["r²SCAN+SOC single point with band energies, 12 runs (18 atoms, 48 k-points): from 21 s (bands at 2 k-points) to 3.0 min (bands at 65 k-points) on 16 vCPUs, summing to 14 min.", "Gaussian-process model of a hybrid's correction to the bands, 4 runs: 1 to 2 s each on 4 vCPUs (Intel Xeon), summing to 5 s.", "HSE06+SOC single point with band energies, 6 runs (18 atoms, 12 k-points, light settings): from 1.8 min to 2.7 min (both of those: bands at 9 k-points) on 32 vCPUs (Intel Xeon), summing to 13 min.", "r²SCAN+SOC single point with band energies, 9 runs (18 atoms, 48 k-points): from 87 s to 10 min (both of those: bands at 73 k-points) on 16 vCPUs (Intel Xeon), summing to 31 min.", "BoltzTraP2, band interpolation and Boltzmann transport, 3 runs (18 atoms, 10 bands): from 31 s (607 irreducible k-points) to 49 s (1,019 irreducible k-points) on 4 vCPUs (AMD EPYC), summing to 1.9 min.", "Together these used 19 vCPU-hours."]}}